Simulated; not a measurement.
{"formula": "Fr2Rb2CdSb2", "space_group": "R-3m", "property": "refractive index and optical absorption", "method": {"name": "r²SCAN+rVV10 by independent particles, moved to HSE06's gap, without excitons, local fields, phonons or spin–orbit coupling", "program": "dft", "known_error": "In our tests on 54 crystals with direct gaps over 1.2 eV, it missed the refractive index measured below the gap by 3% on average, while Abbe numbers were about a quarter too high, and absorption near the edge was often only half the measured."}, "notes": ["If p, d or f levels of Sb form a band edge, spin–orbit coupling mixes them, which can brighten a weak or forbidden transition, though not one that parity forbids, and can shrink the spread between polarisations.", "The onsets share the error of HSE06's gap. In our tests on 150 semiconductors to which it gave 1 to 4 eV, HSE06 missed the measured gap by 0.3 eV on average, and was up to about 1 eV too narrow in ionic ones.", "The remaining notes are on the crystal's structure and ground state.", "Nearly all the compounds of Fr from which the hull is built are copies of like elements' compounds, so a missing competing phase is likelier than usual.", "Without spin–orbit coupling, a narrow gap in r²SCAN+rVV10 of a compound of Sb, Te, Hg or Tl can be too wide as well as too narrow."], "caution": "Some of these results are doubtful; see the notes after them.", "structure": {"cell": {"a": 6.332, "c": 31.985}, "sites": [["Fr", "6c", 0, 0, 0.2056], ["Rb", "6c", 0, 0, 0.3803], ["Cd", "3a", 0, 0, 0], ["Sb", "6c", 0, 0, 0.0828]], "relaxed_in": "r²SCAN+rVV10", "starting_structure": "a guess, made by putting other elements into another crystal's structure, with its cell estimated from like compounds, by learned potentials and a fit to DFT's volumes"}, "values": {"refractive_index_at_long_wavelengths": 2.41, "electronic_permittivity": 5.86, "refractive_index_at_589_nm": 3.13, "refractive_index_at_589_nm_by_polarisation": {"across c": 2.63, "along c": 4.12}, "birefringence_at_long_wavelengths": 0.548, "birefringence_at_589_nm": 1.489, "abbe_number": null, "onset_of_direct_absorption_at_1_per_μm_eV": 1.78, "onset_above_band_gap_eV": 0.77, "onset_of_direct_absorption_at_10_per_μm_eV": 2.24, "direct_absorption_at_589_nm_per_μm": 6.3, "efficiency_of_an_ideal_solar_cell_0.5_μm_thick_by_direct_absorption_percent": 14.6}, "ground_state": {"method": "r²SCAN+rVV10", "program": "dft", "energy_above_hull_meV_per_atom": 10, "magnetic_order": "none"}, "notes_on_the_results": {"notes": ["Every transition is moved up by 0.30 eV, which makes the least direct gap 1.22 eV, as in HSE06. The band gap in HSE06 is 1.02 eV, and without phonons nothing is absorbed between the two.", "The transition across r²SCAN+rVV10's least direct gap, at Γ, is forbidden or nearly so: its Kane energy 2|p|²/m is under 0.01 eV. The first transition at that point whose mean Kane energy is 1 eV or more lies 0.59 eV higher.", "Direct absorption that is under 1 per μm, but can still matter in a thick piece, begins at the least direct gap of 1.22 eV.", "Some polarisation reaches 1 per μm at 1.77 eV, and at 1.98 eV all of them do, a spread of 0.20 eV. By axis, it is first reached at 1.77 eV across c and 1.98 eV along c.", "Up to 8 eV, the mean ε₂, smoothed by 0.1 eV, has peaks of 9.0 at 2.5 eV, 8.7 at 3.7 eV, 4.2 at 4.9 eV and 2.1 at 6.8 eV.", "Light of 589 nm lies above the direct gap, so the index there is the real part of a complex one, which we haven't tested and which can change fast with the wavelength. The mean index doesn't rise from 656 nm to 486, where it is 3.00 and 2.93, so it has no Abbe number.", "The mean indices, the absorption, its onsets and the efficiency are from n and k averaged over the three principal polarisations, whose permittivities are the eigenvalues of the complex tensor. The electronic permittivity is the mean of those eigenvalues in the static limit, and so needn't be the mean index squared. At 589 nm the three polarisations have indices of 2.63, 2.63 and 4.12, and coefficients 4πk/λ of 8.1, 8.1 and 2.6 per μm. Where the polarisations differ much, a real film or powder can be far from their mean, depending on its grains' size and orientation.", "Sunlight (AM1.5G) offers 47.3 mA/cm² above the band gap of 1.02 eV, of which a film 500 nm thick on a mirror, with no reflection at its front, absorbs 22.5 by direct transitions. With only the radiative loss of a perfect absorber with that gap, a film's efficiency would be 14.6%.", "Spin–orbit coupling, which is left out, narrows the least direct gap by 0.22 eV, and may move the onsets by as much. The absorption at 589 nm could then be much stronger."]}, "run_times": {"this_property": ["HSE06 single point with band energies (7 atoms, 49 k-points, bands at 3 k-points): 14 s on 32 vCPUs (Intel Xeon).", "r²SCAN+rVV10 single point with independent-particle optics, 2 runs (7 atoms, 108 k-points): 38 s (1 k-point for the optics, 15 empty bands) and 9.3 min (60 empty bands, k·p interpolation between the k-points) on 4 vCPUs.", "Together these used 47 vCPU-minutes."]}}